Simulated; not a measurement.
{"formula": "Cu2HgSnSe2S2", "space_group": "C2", "property": "Seebeck coefficient against doping and temperature", "of": {"carriers": "electrons"}, "method": {"name": "Boltzmann equation at a constant relaxation time, on r²SCAN's bands with spin–orbit coupling", "program": "The DFT code and BoltzTraP2 26.3.1", "known_error": "In our tests on six undoped semimetals at 300 K, it had the wrong sign in four, and missed the measured coefficients by 9 to 177 μV/K. In later tests with the DFT code on ScAs and WSi₂, whose bands overlap by over 1 eV, it had the right signs, and missed their small coefficients by up to 7 μV/K. In our tests on 18 doped crystals with gaps under 1 eV in r²SCAN, it missed 76 measured coefficients by 24 μV/K in the median, and nine in ten by under 100."}, "notes": ["BoltzTraP2 interpolated the bands from 487 k-points that symmetry leaves distinct, and misses further points near the edges by about 2 meV.", "The undoped values hang on the gap, and the coefficient above all on the assumption that electrons and holes have the same relaxation time.", "Each mass is that of one parabolic band with as many electrons and the same conductivity or Seebeck coefficient. Those are of the electrons alone, and count the undoped crystal's own among them.", "The values without an axis are for grains of all orientations side by side. In so low a symmetry the axes are the conductivity's principal ones, which are found anew at each doping and temperature.", "While one sign of carrier conducts, the coefficient depends on how the relaxation time changes with energy, and not on its length. The second set of values has scattering in proportion to the density of states, which in doped crystals missed measurements by more, nearly always falling short, and sometimes had the wrong sign.", "Doping only moves the Fermi level in the static crystal's bands, which is crude at 10²¹ per cm³. Phonon drag and polarons are left out, and whether the crystal can be so doped or so heated isn't calculated.", "The remaining notes are on the crystal's structure and ground state.", "r²SCAN puts Cu's and Ag's filled d levels too high, so such a compound's gap is typically 0.6 to 1.1 eV too narrow, and can close."], "caution": "Some of these results are doubtful; see the notes after them.", "structure": {"cell": {"a": 12.547, "b": 5.716, "c": 5.73, "beta": 116.69}, "sites": [["Cu", "4c", 0.2502, 0, 0.2793], ["Hg", "2a", 0, 0.4961, 0], ["Sn", "2b", 0, 0.0124, 0.5], ["Se", "4c", 0.1445, 0.7621, 0.8853], ["S", "4c", 0.1389, 0.2444, 0.3974]], "relaxed_in": "r²SCAN", "starting_structure": "a calculated one from the Open Quantum Materials Database"}, "values": {"net_doping_per_cm3": [1e+18, 1e+19, 1e+20, 1e+21], "seebeck_coefficient_microvolt_per_K": {"300 K": [-59, -62, -46, null], "600 K": [-44, -73, -85, null], "900 K": [-50, -68, -117, null]}, "seebeck_coefficient_with_scattering_by_density_of_states_microvolt_per_K": {"300 K": [-46, -10, 24, null], "600 K": [-37, -25, 22, null], "900 K": [-29, -24, 12, null]}, "seebeck_coefficient_by_axis_microvolt_per_K": {"best conducting": {"300 K": [-51, -60, -43, null], "600 K": [-45, -73, -81, null], "900 K": [-53, -70, -111, null]}, "second": {"300 K": [-58, -63, -47, null], "600 K": [-39, -72, -88, null], "900 K": [-43, -64, -120, null]}, "third": {"300 K": [-70, -63, -47, null], "600 K": [-49, -75, -88, null], "900 K": [-52, -69, -120, null]}}, "conductivity_over_relaxation_time_1e18_per_ohm_m_s": {"300 K": [0.86, 2.0, 10, null], "600 K": [2.2, 2.7, 10, null], "900 K": [4.2, 4.5, 9.8, null]}, "conductivity_over_relaxation_time_by_axis_1e18_per_ohm_m_s": {"best conducting": {"300 K": [1.0, 2.3, 11, null], "600 K": [2.5, 3.0, 11, null], "900 K": [4.6, 4.8, 10, null]}, "second": {"300 K": [0.79, 1.9, 10, null], "600 K": [2.1, 2.5, 9.8, null], "900 K": [4.1, 4.3, 9.6, null]}, "third": {"300 K": [0.77, 1.9, 9.8, null], "600 K": [2.0, 2.5, 9.6, null], "900 K": [4.0, 4.2, 9.5, null]}}, "undoped_seebeck_coefficient_microvolt_per_K": {"300 K": -49, "600 K": -40, "900 K": -47}, "undoped_seebeck_coefficient_with_scattering_by_density_of_states_microvolt_per_K": {"300 K": -52, "600 K": -39, "900 K": -30}, "undoped_seebeck_coefficient_by_axis_microvolt_per_K": {"best conducting": {"300 K": -39, "600 K": -40, "900 K": -51}, "second": {"300 K": -47, "600 K": -34, "900 K": -41}, "third": {"300 K": -63, "600 K": -45, "900 K": -49}}, "undoped_conductivity_over_relaxation_time_1e18_per_ohm_m_s": {"300 K": 0.8, "600 K": 2.2, "900 K": 4.2}, "undoped_conductivity_over_relaxation_time_by_axis_1e18_per_ohm_m_s": {"best conducting": {"300 K": 0.95, "600 K": 2.5, "900 K": 4.5}, "second": {"300 K": 0.74, "600 K": 2.1, "900 K": 4.1}, "third": {"300 K": 0.7, "600 K": 2.0, "900 K": 4.0}}, "undoped_carriers_of_each_sign_per_cm3": {"300 K": 2.6e+18, "600 K": 1e+19, "900 K": 2.7e+19}, "fermi_level_above_the_conduction_band_bottom_eV": {"300 K": [0.08, 0.16, 0.43, null], "600 K": [0.14, 0.18, 0.41, null], "900 K": [0.2, 0.21, 0.38, null]}, "conductivity_mass_in_electron_masses": {"300 K": [0.11, 0.14, 0.27, null], "600 K": [0.16, 0.17, 0.28, null], "900 K": [0.22, 0.22, 0.3, null]}, "seebeck_mass_in_electron_masses": {"300 K": [0.079, 0.1, 0.33, null], "600 K": [0.12, 0.13, 0.32, null], "900 K": [0.19, 0.2, 0.34, null]}, "highest_power_factor_over_relaxation_time_1e10_W_per_m_K2_s": {"300 K": 3.0, "600 K": 10, "900 K": 19}, "doping_at_that_power_factor_per_cm3": {"300 K": 2e+20, "600 K": 2e+20, "900 K": 2e+20}, "seebeck_coefficient_at_that_power_factor_microvolt_per_K": {"300 K": -44, "600 K": -78, "900 K": -103}, "gap_of_these_bands_eV": 0.0}, "ground_state": {"method": "r²SCAN", "program": "dft", "energy_above_hull_meV_per_atom": 20, "magnetic_order": "none"}, "notes_on_the_results": {"notes": ["The undoped crystal's own electrons and holes change the coefficient by 10 μV/K or more up to 10¹⁸ per cm³ at 300 K, up to 10¹⁹ at 600 K and up to 10¹⁹ at 900 K, and the second set's often at heavier doping and lower temperature too. Those values hang on the gap, and on giving electrons and holes the same relaxation time. r²SCAN can close a real gap. HSE06 gives these bands a gap of 0.49 eV.", "The bands have next to no gap or overlap, against a gap or overlap of under 0.05 eV without spin–orbit coupling. A narrow gap or an overlap can change much with the method, and these results with it.", "Within 0.3 eV of their bottom, the conduction bands have minima at Γ (one valley).", "If the real crystal has a gap, even HSE06 may leave it too narrow or closed, since the structure was relaxed without one, which can move the bonds that set it.", "A null Seebeck coefficient at one doping is where the Fermi level would lie over 0.5 eV beyond the gap, which wasn't calculated.", "The highest power factor is sought among the dopings of 10¹⁷ to 10²¹ per cm³ that give the coefficient the carriers' own sign, and leave the Fermi level within 0.5 eV of the gap. At 300, 600 and 900 K it is still rising at one of those limits. At 300 and 600 K its coefficient is under 100 μV/K in size, so the carriers' own conduction of heat would leave a poor thermoelectric."]}, "run_times": {"this_property": ["r²SCAN+SOC single point with band energies, 4 runs (8 atoms, 288 k-points): from 37 s (bands at 29 k-points) to 98 s (bands at 267 k-points) on 16 vCPUs (AMD EPYC), summing to 4.3 min.", "BoltzTraP2, band interpolation and Boltzmann transport (8 atoms, 10 bands, 487 irreducible k-points): 20 s on 4 vCPUs (AMD EPYC).", "BoltzTraP2, band interpolation and search for valleys (8 atoms, 10 bands, 487 irreducible k-points): 18 s on 4 vCPUs (AMD EPYC).", "Together these used 72 vCPU-minutes."]}}